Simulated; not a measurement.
{"film": "TiSi2", "face": "C54-TiSi₂(131)", "precursor": "Ti(CH3)Cl3", "co_reactants": ["Si2Cl6", "H2"], "about": "A calculated cycle of thermal atomic layer deposition (ALD), in growth on one face of the film itself, so it says nothing of nucleation on another material. Its values are calculated, and use a measurement only where they say so. The precursor and the process may never have been tried, and volatility wasn't calculated. * marks an adsorbed species, (g) a gas and (s) a solid. Formulas show which atoms are joined, and no multiple bonds.", "caveat": "In rev-vdW-DF2's tests of this slab with Cl, CO and an adatom, a finer k-mesh than the energies' moved an energy of adsorption by up to 0.01 eV (0.8%), a wider cell (where the site was the same) by 0.008 eV (0.5%), and more held layers by 0.01 eV (0.7%), where the percentages are of those energies' mean size. By rev-vdW-DF2's static energies this ending would take up more Si even at the film's Si-poor limit, so a lone fragment here binds to a face that would probably be partly covered. The film is taken to be this form of the crystal, though it may grow in another, or be amorphous.", "series": ["Thermal ALD on C54-TiSi₂(131) with Si2Cl6 and then H2, in which the metal's precursor changes", "Thermal ALD on C54-TiSi₂(131) from Ti(CH3)Cl3, in which the co-reactant changes", "Thermal ALD from Ti(CH3)Cl3 and Si2Cl6 and then H2, in which the film or its face changes"], "conditions": "Ti(CH3)Cl3 at 10 Pa for 2 s, then Si2Cl6 at 100 Pa for 10 s, then H2 at 100 Pa for 10 s, each followed by 5 s in vacuum.", "method": {"slab": "The slab was cut from the crystal at rev-vdW-DF2's lattice (a = 4.805, b = 8.267, c = 8.541 Å), and is 7.5 Å thick, with its lowest 50% of atoms held and Si and Ti outermost. In rev-vdW-DF2 its surface energy is 10% above that of the lowest face that was tried, (111), at chemical potentials midway between those of the film's equilibria with its two neighbouring solids.", "dft": "Plane-wave PAW DFT in our DFT code. Each adsorbed fragment and each step was calculated alone on a slab about 11 to 14 Å wide. Learned potentials proposed poses and paths, and rev-vdW-DF2 gave the structures and the adsorbates' harmonic vibrations. r²SCAN+rVV10, optB88-vdW and RPBE are single points on those. optB88-vdW is close kin to rev-vdW-DF2, so their agreement shows little. RPBE has no dispersion, and can leave a molecule unbound on those structures, which acts as a false barrier to its landing, so its kinetics means little for bulky precursors.", "network": "The steps were listed by rule: the loss of each ligand, the scissions of small fragments, chosen transfers of H and of ligands, and the ways to volatile products. A step outside that list may be faster. A metal complex or silane that any of our cycles doses is taken only in the pose in which it lands, even where a step makes it on the face. Some have a form that is lower by 0.2 to about 2 eV, so such a step can be far too slow. No step here joins C* to C2*, which can matter. ", "rates": "Harmonic transition-state theory, on the adsorbates' own modes less a saddle's lowest, with those under 50 cm⁻¹ raised to that, and ideal gases with their full entropy. There's no tunnelling, and equivalent paths count once. Diffusion and a molecule's landing in its adsorbed state are assumed to have no barrier. An atom joins or leaves a solid, with no barrier, as a bare adatom. On a flat face a lone one usually lies well above the solid, so the last ligand may leave more easily at a real step or island. A metal atom can also do so with one of the face's O, as at a kink, and in a further run with one halogen. Either can give etching, which may or may not be real. Where DFT's layers of a compound film's own elements, or of Al or Zn, gather into islands, atoms also pass straight between those and the solids, which can speed etching as well as growth, though a step's values are a lone adatom's. Other atoms first have to leave theirs.", "simulation": "Our own mean-field rate equations, with 15 sites a nm² and nothing fitted to measurements, ran from the clean face for up to 100 cycles. Residues can go on building up for thousands, so even a growth that isn't marked as still changing may later fall, or stop. By-products never return, one with a metal, Si or B but no C or H leaves no faster than its vapour pressure in that functional allows (where it isn't also a reactant, and the calculated solids and 100 Pa of O2 can make it up; RPBE's is often many powers of ten above the others', and can give false etching), and the face keeps its structure. In a cycle, residues stay on top and block the face, and a solid that their chemical potentials favour is only noted. The precursor was also run by itself, on the steps that all its cycles on this face share, and once more with its metal's carbides, nitrides, oxides and phosphides free to grow and one atomic layer of the film within reach. Any carbon of its own can also become graphite, with no barrier, in a third such run, and in no other. In those three its own O, and its N except on a nitride, are crowded as its other fragments are. No other solid has a surface of its own, so the model can miss the growth of an oxide that ends a real window. The cycles ended sooner only where they repeated exactly, or were very slow to integrate. Any others are marked as still changing if their deposit varied by over 5% plus 0.005 atoms a nm² in the last 30, unless they swing. A swing's mean can depend on the time steps. The metal and each calculated compound of the film's two elements can grow, with no barrier to nucleation or to mixing, though a bare metal atom reaches a compound only through its pure solid, and one atomic layer of the earlier film can react in each cycle, or in the whole of a reactant's run by itself. Many windows rest on that depth. Si or B that nothing takes up stays adsorbed, so its dose limits itself by assumption. Bare foreign adatoms that are under 1e-20 a site name no solid, unless the face also holds islands of them, or bare carbon chains.", "crowding": "A fragment's binding weakens as in DFT's layers of it, or of one with the same two or more atoms other than H, and steeply beyond the densest, which a small cell can make too sharp for a large ligand. Any other, and NH3, is raised by the layer's spreading pressure times its van der Waals footprint, and if it's volatile by at most its binding. Any attraction in DFT's layers is left out, unless single atoms gather into islands. A gas with a calculated vapour pressure counts as volatile above 1e-4 Pa, a sharp switch that can itself start or stop the growth. Only this cycle's own layers lend their curves, so another cycle on this face may crowd the same fragment differently. A molecule that may lie on top of the layer takes almost no room, so one that evaporates slowly can pile up past a layer. A metal complex's saddle is raised as its reactants are, and any other by the mean of its two sides. There are no hydrogen bonds between unlike species, so NH3 and H2O are hindered too much. In 5678 of our rev-vdW-DF2 calculations of a fragment or a saddle in a layer of another, made after this rule was chosen, the mean rise was 0.52 eV, and 0.80 eV by this rule, whose mean error was 0.50 eV (77% of the rises' mean size). 40% of those layers were of O, CO, Cl or F, and 75% on pure metals. A full layer can jam, since a step's products need their whole size in it, which can give a false lack of growth. Growth can be very sensitive to those sizes: making one residue 7% smaller cut one cycle's a hundredfold, and giving fragments that differ only in H their own sizes, in place of one, moved some onsets by over 200 K, in several functionals alike. The model also assumes that H crowds only H, that bare metal atoms crowd only each other, that a co-reactant's own O, N, halogen, Si, B, Al or Zn species crowd only each other (but for O beside a halide or oxide precursor), and that all the rest crowd each other. In DFT's layers those groups do crowd each other. The assumption stands in for a real layer's defects and for reactions on top of it, so the groups' amounts can add up to more than a real face holds. One further run has a single group."}, "checks_against_measurements": ["This model missed our pass mark against published processes (70% of each outcome right, and temperatures within 50 K, better than guessing their median and 75% in order). So did an earlier version, whose cases guided its changes. It ran at its own doses, on flat faces, and is fitted to no case, but wasn't built blind to any. Growth counted, self-limited or not, at any temperature that the paper tried, unless one foreign solid stayed favoured. The figures are rev-vdW-DF2's. Its new cases are too few for a pass. Of 6 processes that grew the metal, it grew it in 3, but all of those are just old cases with one more dose. In 6 that grew an oxide or a nitride, it grew no metal, but nothing else either. For 7 precursors, its temperatures of decomposition were a mean 219 K from the published ones (42% of the absolute temperature; +162 K with its sign), or 120 K (23%; +40 K) if their carbon can become graphite, against 85 K for guessing their median. Many of the published ones are only upper bounds, and one is disputed. On the old cases, which are no test of the changes, it grew the metal in 19 of the 24 that did (RPBE in 4, and rev-vdW-DF2 in 2 if every adsorbate crowds every other), and wrongly in 3 of the 11 that didn't. It was off by 78 K (16%; +58 K) in 18 lowest reported temperatures of growth, against 47 K for guessing, and by 267 K (50%; +255 K) in 8 of decomposition, or 126 K (24%; +37 K) with graphite, against 86 K. Temperatures outside 50 to 650 °C count as those ends, and without graphite 9 of the 15 precursors didn't decompose below 650 °C. Most of the processes that grew the metal burn the ligands of Ru, Rh or Ir, and none confirms the model's growth from a chloride, or of a silicide or an aluminide.", "The model also missed our pass mark on published processes for Co, Cu, Ni, Pt, W and four nitrides, with no silicide or aluminide among them. They were listed beforehand, but the model was then changed after runs on closely related cycles, and a few weren't calculated. In rev-vdW-DF2 it grew the metal in 13 of 15 that did (7 if every adsorbate crowds every other, and 4 in RPBE), though two of those were only a Cu precursor's own decomposition. The count stayed at 13 until more of nitrogen's steps were added, which made it 14, but that came after these results had been seen, so the gain is no test. It grew the metal in just 2 of 12 more that had been set aside as poorer tests. It grew a conducting nitride in 2 of 10 that did, and only from 450 °C. Of 28 that gave an oxide, another nitride or nothing, it wrongly grew the conductor in 11 (4 with that crowding), and nothing in 14. With O₂ or O₃ as the only co-reactant, all 12 processes of Co, Cu, Ni and W really gave oxides, but it gave the metal in 7. It was off by a mean 122 K (23% of the absolute temperature; +89 K with its sign) in 11 lowest reported temperatures of growth, most of all on the nitrides, against 79 K for guessing their median. In 11 temperatures of decomposition, many only bounds and none on Cu or Ni, it was off by 264 K (51%; +264 K), or 135 K (26%; +84 K) with graphite, against 66 K. Those figures count as 650 °C the 2 that didn't grow below that, and the 7 that didn't decompose (1 with graphite).", "Against the tabulated enthalpies of 26 whole reactions of 12 precursors (halides, carbonyls and RuO₄), for each molecule of precursor, the mean absolute error was 1.57 eV (47% of the mean size) in rev-vdW-DF2, 1.59 (47%) in r²SCAN+rVV10, 1.94 (57%) in optB88-vdW and 1.76 (52%) in RPBE. Every one was too far uphill in every method, so the methods' spread doesn't show this error. VASP repeated three of them in all but RPBE, and was a further 0.05 to 0.36 eV uphill (2% to 13% of the error). In rev-vdW-DF2, 93 differences between them of over 0.3 eV (5.1 on average) were 15% off, and 95% had the right sign. So rev-vdW-DF2 missed our pass mark (0.5 eV and 15%). For 3 that burn two precursors' ligands, the mean absolute error was 5.53 eV (8.9% of the mean size) in rev-vdW-DF2, 4.46 (7.1%) in r²SCAN+rVV10, 5.67 (9.1%) in optB88-vdW and 4.88 (7.8%) in RPBE. So rev-vdW-DF2 missed our pass mark (the same).", "Against 15 barriers of small molecules on Ru, Rh, Ir and NiAl, derived from measurements (three are those of functionals that match molecular beams, one of them RPBE), the mean absolute error was 0.41 eV (46% of the mean size) in rev-vdW-DF2, 0.50 (55%) in r²SCAN+rVV10, 0.35 (39%) in optB88-vdW and 0.16 (18%) in RPBE. On average rev-vdW-DF2 put the 7 from the gas 0.56 eV (77%) too low, the 5 splittings on the surface 0.29 eV (31%) too low and the 3 recombinations 0.28 eV (22%) too high. In rev-vdW-DF2, 29 differences between them of over 0.2 eV (0.87 on average) were 58% off, and 86% had the right sign. So rev-vdW-DF2 missed our pass mark (0.2 eV and 25%, with differences under 50% off and 85% right in sign). RPBE met it. Trends between faces are barely tested. No measured case had a halogen, a precursor or a large ligand, or was on Mo or a silicide.", "Against 9 binding energies of H, O and small molecules on Ru, Rh and Ir, derived from measurements, the mean absolute error was 0.33 eV (29% of the mean size) in rev-vdW-DF2, 0.49 (43%) in r²SCAN+rVV10, 0.33 (29%) in optB88-vdW and 0.29 (25%) in RPBE. In rev-vdW-DF2, all of them were too strong. RPBE's error is mostly that of NH₃ and two alkanes, which it binds too weakly or not at all. In rev-vdW-DF2, 7 differences between them of over 0.2 eV (0.61 on average) were 25% off, and 100% had the right sign. So rev-vdW-DF2 missed our pass mark (0.2 eV and 25%, with differences under 50% off and 85% right in sign). Trends between faces are barely tested. No measured case had a halogen, a precursor or a large ligand, or was on Mo or a compound."], "this_network": {"fragments": 56, "steps": {"with a saddle": 80, "with no saddle on their lowest proposed path": 3, "with an estimated top": 3, "dropped, since a fragment of theirs falls apart by itself": 2, "left out for want of a value": 2}, "layers": 12, "left_out": ["SiCl2SiCl3* → SiCl3* + SiCl2*", "SiCl* + H* → HCl* + Si*"]}, "how_steps_are_given": "Each functional's list is the reaction energy and the barrier (electronic, in eV), and log10 of the rate constant per second at 200, 300 and 400 °C. All are for the bare face, and count from reactants that lie apart, so crowding changes them. A rate is the constant times each reactant's coverage, and a landing's is for one site at its dose's pressure. The bonds and the prefactor are rev-vdW-DF2's, and the prefactor goes with the electronic barrier at 300 °C. The lists of fastest steps rank only scissions, chosen transfers and desorption, and not additions or most other reverse steps, which may be faster.", "cycle": {"simulation": "rev-vdW-DF2's at 300 °C", "outcome": "self-limited growth", "its last cycle's balance for each Ti atom, to two figures, without traces but with side reactions, which an endless supply of gas can make huge": "16 Ti(CH3)Cl3(g) + 0.87 Si2Cl6(g) → 0.75 TiSi2(s) + 0.23 TiSi(s) + 8 TiCl4(g) + 6.5 TiCl3(g) + 0.67 C2H4(g) + 2.3 C2H2(g) + 0.6 H2(g) + 0.46 CH3(g) + 9.1 CH4(g) + 0.2 HCl(g)", "doubt": "For its gases to leave at 300 °C, the model's crowding has to weaken their binding: TiCl4's by at least 1.1 eV and TiCl3's by at least 2.2 eV. On a real face they may stay, or react in another way.", "route": "One closed route along that cycle's net flows, for one unit of TiSi2. Others run beside it, so its net reaction needn't be the balance.", "net": {"reaction": "10 Ti(CH3)Cl3(g) + Si2Cl6(g) + 5 H2(g) → TiSi2(s) + 9 TiCl4(g) + 10 CH4(g)", "electronic energy, and free energy at 200, 300 and 400 °C with each gas at 1 bar, in eV": {"rev-vdW-DF2": [-11.22, -10.93, -11.06, -11.14], "r²SCAN+rVV10": [-10.97, -10.68, -10.81, -10.89], "optB88-vdW": [-10.62, -10.34, -10.46, -10.55], "RPBE": [-11.34, -11.06, -11.18, -11.27]}, "agreement": "The functionals agree on the sign at 300 °C, where they differ by up to 0.72 eV, or 7% of its mean size.", "by_other_methods": {"about": "Enthalpy at 298 K, partly from measurement. The gases and the solid's free atoms are in each method, in Gaussians, with rev-vdW-DF2's vibrations. The atoms condense by their elements' measured enthalpies of sublimation (CRC Handbook, 2000), and a compound forms from its elements in rev-vdW-DF2. It has no spin–orbit coupling, whose lowering of a heavy atom would put deposition further downhill. No rate or simulation uses it. Against the tabulated enthalpies of 12 reductions of gaseous halides and oxides by H₂, the mean absolute error was 0.46 eV (20% of the mean size) in ωB97M-V, 0.55 (23%) in ωB97M(2) and 0.35 (15%) in CCSD(T). So ωB97M-V missed our pass mark (0.5 eV and 15%). On the 26 reactions by which the slabs' methods were checked, the mean absolute error was 0.72 eV (21% of the mean size) in ωB97M-V, 0.85 (25%) in ωB97M(2) and 0.32 (9.4%) in CCSD(T). On the 3 that burn ligands, the mean absolute error was 1.68 eV (2.7% of the mean size) in ωB97M-V, 1.68 (2.7%) in ωB97M(2) and 0.32 (2.1%) in CCSD(T) (on the 1 that gave a value). No scored case had Rh or Ir.", "enthalpy_at_25_°C_eV": {"CCSD(T)": -9.69, "ωB97M-V": -9.28, "ωB97M(2)": -10.51}}}, "doses": [{"dose": "Ti(CH3)Cl3", "sum": "TiSi2(s) + 10 Ti(CH3)Cl3(g) + 10 Si* → 2 TiSi(s) + 6 TiCl4(g) + 3 TiCl2* + 10 SiCH3*", "steps": [{"step": "Ti(CH3)Cl3(g) → Ti(CH3)Cl3*", "times": "10", "rev-vdW-DF2": [-3.15, 0.0, 3.8, 3.8, 3.7], "r²SCAN+rVV10": [-3.23, 0.0, 3.8, 3.8, 3.7], "optB88-vdW": [-3.13, 0.0, 3.8, 3.8, 3.7], "RPBE": [-1.48, 0.0, 3.8, 3.8, 3.7]}, {"step": "Ti(CH3)Cl3* → TiCl3* + CH3*", "times": "10", "note": "Its lowest proposed path had no saddle. Any further barrier is the height of a pose on that path over the lowest one.", "rev-vdW-DF2": [-0.87, 0.0, 13.0, 13.1, 13.1], "r²SCAN+rVV10": [-1.03, 0.0, 13.0, 13.1, 13.1], "optB88-vdW": [-0.91, 0.0, 13.0, 13.1, 13.1], "RPBE": [-1.11, 0.0, 13.0, 13.1, 13.1], "log10_prefactor": 13.1}, {"step": "TiCl3* → TiCl2* + Cl*", "times": "4", "rev-vdW-DF2": [-0.17, 0.72, 4.7, 6.1, 7.0], "r²SCAN+rVV10": [-0.11, 0.82, 3.7, 5.2, 6.3], "optB88-vdW": [-0.17, 0.77, 4.2, 5.6, 6.6], "RPBE": [-0.16, 0.88, 3.0, 4.7, 5.8], "bonds_at_the_saddle": "Ti–Cl 3.29 Å", "log10_prefactor": 12.4}, {"step": "TiCl2* → TiCl* + Cl*", "rev-vdW-DF2": [0.85, 1.15, 0.5, 2.7, 4.2], "r²SCAN+rVV10": [0.92, 1.27, -0.7, 1.6, 3.3], "optB88-vdW": [0.84, 1.16, 0.4, 2.6, 4.1], "RPBE": [0.79, 1.19, 0.1, 2.3, 3.9], "bonds_at_the_saddle": "Ti–Cl 3.40 Å", "log10_prefactor": 12.8}, {"step": "TiCl* → Ti* + Cl*", "rev-vdW-DF2": [0.63, 0.82, 3.6, 5.2, 6.2], "r²SCAN+rVV10": [0.68, 0.88, 3.0, 4.7, 5.8], "optB88-vdW": [0.6, 0.81, 3.7, 5.2, 6.3], "RPBE": [0.62, 0.87, 3.2, 4.8, 5.9], "bonds_at_the_saddle": "Ti–Cl 5.00 Å", "log10_prefactor": 12.4}, {"step": "TiCl3* + Cl* → TiCl4*, with no saddle by assumption", "times": "6", "note": "Many starts of TiCl4* fell apart as they relaxed on the learned potential PET-MAD, so the simulation lets it split and rejoin with no saddle, beside any path that has one. DFT didn't test that.", "reaction_energy_eV": {"rev-vdW-DF2": 1.0, "r²SCAN+rVV10": 1.05, "optB88-vdW": 1.11, "RPBE": 1.45}}, {"step": "TiCl4* → TiCl4(g)", "times": "6", "rev-vdW-DF2": [3.29, 3.29, -16.9, -11.0, -6.9], "r²SCAN+rVV10": [3.49, 3.49, -19.1, -12.8, -8.4], "optB88-vdW": [3.26, 3.26, -16.6, -10.7, -6.6], "RPBE": [1.53, 1.53, 1.8, 4.4, 6.3], "log10_prefactor": 17.9}, {"step": "Ti* → Ti(s)", "reaction_energy_eV": {"rev-vdW-DF2": -0.28, "r²SCAN+rVV10": -0.21, "optB88-vdW": -0.27, "RPBE": -0.27}}, {"step": "CH3* + Si* → SiCH3*", "times": "10", "rev-vdW-DF2": [-0.09, 0.5, 8.6, 9.5, 10.1], "r²SCAN+rVV10": [-0.14, 0.56, 7.9, 8.9, 9.6], "optB88-vdW": [-0.08, 0.46, 9.0, 9.8, 10.4], "RPBE": [-0.26, 0.45, 9.1, 9.9, 10.5], "bonds_at_the_saddle": "C–Si 3.08 Å", "log10_prefactor": 13.9}, {"step": "1/2 Ti(s) + Si* → 1/2 TiSi2(s)", "times": "2", "reaction_energy_eV": {"rev-vdW-DF2": -0.21, "r²SCAN+rVV10": -0.22, "optB88-vdW": -0.13, "RPBE": -0.18}}, {"step": "TiSi2(s) → TiSi(s) + Si*", "times": "2", "reaction_energy_eV": {"rev-vdW-DF2": -0.51, "r²SCAN+rVV10": -0.6, "optB88-vdW": -0.61, "RPBE": -0.53}}]}, {"dose": "Si2Cl6", "sum": "2 TiSi(s) + 3 TiCl2* + Si2Cl6(g) → 2 TiSi2(s) + 3 TiCl4(g)", "steps": [{"step": "Si2Cl6(g) → Si2Cl6*", "rev-vdW-DF2": [-1.16, 0.0, 4.7, 4.7, 4.6], "r²SCAN+rVV10": [-1.21, 0.0, 4.7, 4.7, 4.6], "optB88-vdW": [-1.3, 0.0, 4.7, 4.7, 4.6], "RPBE": [0.22, 0.22, -2.4, -1.8, -1.3]}, {"step": "Si2Cl6* → 2 SiCl3*", "note": "Its top isn't a converged saddle, but is held where a learned potential's was.", "rev-vdW-DF2": [-3.04, 8.8, 9.5, 10.0], "r²SCAN+rVV10": [-2.84, 0.52, 7.4, 8.3, 9.0], "optB88-vdW": [-2.87, 0.44, 8.2, 9.0, 9.6], "RPBE": [-2.45, 0.77, 4.7, 6.1, 7.1], "log10_prefactor": 12.9}, {"step": "SiCl3* → SiCl2* + Cl*", "times": "2", "rev-vdW-DF2": [-1.16, 0.05, 12.2, 12.3, 12.4], "r²SCAN+rVV10": [-1.36, 0.1, 11.7, 11.9, 12.1], "optB88-vdW": [-1.16, 0.04, 12.3, 12.4, 12.5], "RPBE": [-1.16, 0.07, 12.0, 12.2, 12.3], "bonds_at_the_saddle": "Si–Cl 2.76 Å", "log10_prefactor": 12.8}, {"step": "SiCl2* → SiCl* + Cl*", "times": "2", "rev-vdW-DF2": [-0.21, 0.01, 12.2, 12.3, 12.3], "r²SCAN+rVV10": [-0.21, 0.02, 12.1, 12.2, 12.2], "optB88-vdW": [-0.27, 0.01, 12.3, 12.3, 12.4], "RPBE": [-0.42, 0.01, 12.3, 12.3, 12.3], "bonds_at_the_saddle": "Si–Cl 2.56 Å", "log10_prefactor": 12.4}, {"step": "SiCl* → Cl* + Si*", "times": "2", "rev-vdW-DF2": [-1.02, 0.01, 12.1, 12.1, 12.1], "r²SCAN+rVV10": [-0.97, 0.02, 12.0, 12.0, 12.0], "optB88-vdW": [-1.07, 0.01, 12.1, 12.1, 12.1], "RPBE": [-0.91, 0.02, 12.0, 12.0, 12.1], "bonds_at_the_saddle": "Si–Cl 2.11 Å", "log10_prefactor": 12.2}, {"step": "TiCl2* + Cl* → TiCl3*", "times": "3", "rev-vdW-DF2": [0.17, 0.89, 2.9, 4.5, 5.7], "r²SCAN+rVV10": [0.11, 0.93, 2.4, 4.1, 5.4], "optB88-vdW": [0.17, 0.94, 2.3, 4.0, 5.3], "RPBE": [0.16, 1.04, 1.3, 3.2, 4.6], "bonds_at_the_saddle": "Ti–Cl 3.29 Å", "log10_prefactor": 12.3}, {"step": "TiCl3* + Cl* → TiCl4*, with no saddle by assumption", "times": "3", "values": "as above"}, {"step": "TiCl4* → TiCl4(g)", "times": "3", "values": "as above"}, {"step": "TiSi(s) + Si* → TiSi2(s)", "times": "2", "reaction_energy_eV": {"rev-vdW-DF2": 0.51, "r²SCAN+rVV10": 0.6, "optB88-vdW": 0.61, "RPBE": 0.53}}]}, {"dose": "H2", "sum": "10 SiCH3* + 5 H2(g) → 10 CH4(g) + 10 Si*", "steps": [{"step": "SiCH3* → CH3* + Si*", "times": "10", "rev-vdW-DF2": [0.09, 0.59, 7.2, 8.1, 8.9], "r²SCAN+rVV10": [0.14, 0.7, 5.9, 7.1, 8.0], "optB88-vdW": [0.08, 0.54, 7.6, 8.5, 9.2], "RPBE": [0.26, 0.71, 5.8, 7.0, 7.9], "bonds_at_the_saddle": "C–Si 3.08 Å", "log10_prefactor": 13.3}, {"step": "H2(g) → H2*", "times": "5", "rev-vdW-DF2": [0.0, 5.8, 5.7, 5.7], "r²SCAN+rVV10": [-0.43, 0.0, 5.8, 5.7, 5.7], "optB88-vdW": [-0.38, 0.0, 5.8, 5.7, 5.7], "RPBE": [-0.17, 0.0, 5.8, 5.7, 5.7]}, {"step": "H2* → 2 H*", "times": "5", "rev-vdW-DF2": [-0.09, 0.43, 8.0, 8.7, 9.1], "r²SCAN+rVV10": [-0.08, 0.42, 8.2, 8.8, 9.2], "optB88-vdW": [-0.07, 0.51, 7.2, 8.0, 8.5], "RPBE": [-0.02, 0.48, 7.6, 8.3, 8.8], "bonds_at_the_saddle": "H–H 1.12 Å", "log10_prefactor": 12.5}, {"step": "CH3* + H* → CH4*", "times": "10", "rev-vdW-DF2": [-0.33, 0.63, 7.4, 8.5, 9.3], "r²SCAN+rVV10": [-0.35, 0.66, 7.1, 8.3, 9.1], "optB88-vdW": [-0.35, 0.63, 7.4, 8.5, 9.4], "RPBE": [-0.51, 0.54, 8.4, 9.3, 10.0], "bonds_at_the_saddle": "C–H 1.75 Å", "log10_prefactor": 14.1}, {"step": "CH4* → CH4(g)", "times": "10", "rev-vdW-DF2": [0.44, 0.44, 9.9, 10.6, 11.0], "r²SCAN+rVV10": [0.51, 0.51, 9.2, 10.0, 10.5], "optB88-vdW": [0.46, 0.46, 9.8, 10.4, 10.9], "RPBE": [0.04, 0.04, 13.0, 13.1, 13.1], "log10_prefactor": 14.5}]}]}, "competing_reactions": {"fastest_steps_of_each_reactant_and_ligand": {"Ti(CH3)Cl3*": [{"step": "Ti(CH3)Cl3* → TiCl3* + CH3*", "values": "as above"}, {"step": "Ti(CH3)Cl3* → Ti(CH3)Cl2* + Cl*, with no saddle by assumption", "note": "Many starts of Ti(CH3)Cl3* fell apart as they relaxed on the learned potential PET-MAD, so the simulation lets it split and rejoin with no saddle, beside any path that has one. DFT didn't test that.", "reaction_energy_eV": {"rev-vdW-DF2": -0.88, "r²SCAN+rVV10": -1.0, "optB88-vdW": -0.95, "RPBE": -1.19}}, {"step": "Ti(CH3)Cl3* → Ti(CH3)Cl2* + Cl*", "rev-vdW-DF2": [-0.88, 0.18, 11.1, 11.4, 11.6], "r²SCAN+rVV10": [-1.0, 0.13, 11.6, 11.8, 12.0], "optB88-vdW": [-0.95, 0.17, 11.1, 11.4, 11.6], "RPBE": [-1.19, 0.13, 11.6, 11.8, 11.9], "bonds_at_the_saddle": "Ti–Cl 3.69 Å", "log10_prefactor": 12.9}, {"step": "Ti(CH3)Cl3* → Ti(CH3)Cl3(g)", "rev-vdW-DF2": [3.15, 3.15, -14.0, -8.4, -4.4], "r²SCAN+rVV10": [3.23, 3.23, -15.0, -9.1, -5.1], "optB88-vdW": [3.13, 3.13, -13.9, -8.3, -4.3], "RPBE": [1.48, 1.48, 3.7, 6.2, 8.0], "log10_prefactor": 19.3}], "Si2Cl6*": [{"step": "Si2Cl6* → SiCl2SiCl3* + Cl*", "rev-vdW-DF2": [-2.63, 0.12, 11.2, 11.4, 11.6], "r²SCAN+rVV10": [-2.55, 0.19, 10.5, 10.8, 11.0], "optB88-vdW": [-2.6, 0.12, 11.2, 11.4, 11.6], "RPBE": [-2.32, 0.27, 9.6, 10.1, 10.5], "bonds_at_the_saddle": "Si–Cl 2.07 Å", "log10_prefactor": 12.5}, {"step": "Si2Cl6* → 2 SiCl3*", "values": "as above"}, {"step": "Si2Cl6* → Si2Cl6(g)", "rev-vdW-DF2": [1.16, 1.16, 5.4, 7.4, 8.7], "r²SCAN+rVV10": [1.21, 1.21, 4.9, 6.9, 8.3], "optB88-vdW": [1.3, 1.3, 4.0, 6.2, 7.7], "RPBE": [-0.22, 0.0, 13.0, 13.1, 13.1], "log10_prefactor": 17.6}], "H2*": [{"step": "H2* → H2(g)", "rev-vdW-DF2": [10.4, 10.9, 11.3], "r²SCAN+rVV10": [0.43, 0.43, 9.9, 10.5, 11.0], "optB88-vdW": [0.38, 0.38, 10.4, 11.0, 11.3], "RPBE": [0.17, 0.17, 12.7, 12.8, 12.9], "log10_prefactor": 14.3}, {"step": "H2* → 2 H*", "values": "as above"}, {"step": "H2* + Cl* → Cl* + 2 H*", "note": "No minimum was found for HCl*, whose pieces stand for it.", "rev-vdW-DF2": [-0.09, 1.54, -4.0, -1.3, 0.6], "r²SCAN+rVV10": [-0.08, 1.61, -4.7, -1.9, 0.0], "optB88-vdW": [-0.07, 1.62, -4.9, -2.0, -0.1], "RPBE": [-0.02, 1.58, -4.4, -1.7, 0.3], "bonds_at_the_saddle": "H–H 1.48 Å, H–Cl 1.40 Å", "log10_prefactor": 12.2}], "CH3*": [{"step": "CH3* → CH2* + H*", "rev-vdW-DF2": [0.02, 0.8, 5.5, 6.7, 7.6], "r²SCAN+rVV10": [0.04, 0.84, 5.0, 6.3, 7.3], "optB88-vdW": [0.06, 0.83, 5.1, 6.4, 7.4], "RPBE": [0.19, 0.89, 4.5, 5.9, 6.9], "bonds_at_the_saddle": "C–H 1.67 Å", "log10_prefactor": 13.7}, {"step": "CH3* → CH3(g)", "rev-vdW-DF2": [2.33, 2.33, -7.0, -2.9, -0.1], "r²SCAN+rVV10": [2.25, 2.25, -6.2, -2.2, 0.5], "optB88-vdW": [2.3, 2.3, -6.7, -2.7, 0.2], "RPBE": [1.8, 1.8, -1.4, 1.7, 3.9], "log10_prefactor": 17.5}]}, "the_precursor_alone": {"about": "One dose and purge of the precursor on the clean face at 400 °C, in rev-vdW-DF2's simulation.", "gases_given_off_less_taken_up_per_nm2": {"Ti(CH3)Cl3(g)": -110, "H2(g)": 89, "TiCl3(g)": 73, "C2H2(g)": 33, "TiCl4(g)": 27, "CH3(g)": 22, "CH4(g)": 3.4}, "left_on_each_nm2": {"C2*": 8.1, "Si*": 0.14}, "doubt": "For its gases to leave at 400 °C, the model's crowding has to weaken their binding: TiCl3's by at least 1.8 eV. On a real face they may stay, or react in another way.", "one_of_its_routes": "Ti(CH3)Cl3(g) → TiCl3(g) + CH3(g)", "steps": [{"step": "Ti(CH3)Cl3(g) → Ti(CH3)Cl3*", "values": "as above"}, {"step": "Ti(CH3)Cl3* → TiCl3* + CH3*", "values": "as above"}, {"step": "TiCl3* → TiCl3(g)", "rev-vdW-DF2": [4.41, 4.41, -28.2, -20.2, -14.6], "r²SCAN+rVV10": [4.48, 4.48, -29.0, -20.9, -15.2], "optB88-vdW": [4.41, 4.41, -28.2, -20.2, -14.7], "RPBE": [3.15, 3.15, -14.9, -9.2, -5.3], "log10_prefactor": 18.5}, {"step": "CH3* → CH3(g)", "values": "as above"}]}, "by_thermodynamics": {"about": "Each reactant's most favourable overall reaction by itself or with the film, whatever its rate, among the calculated solids and this network's gases, by rev-vdW-DF2's free energy at 300 °C.", "Ti(CH3)Cl3": {"reaction": "1/4 TiSi2(s) + Ti(CH3)Cl3(g) → 1/2 SiC(s) + 1/2 TiC(s) + 3/4 TiCl4(g) + 3/2 H2(g)", "electronic energy, and free energy at 200, 300 and 400 °C with each gas at 1 bar, in eV": {"rev-vdW-DF2": [-0.47, -1.2, -1.3, -1.4], "r²SCAN+rVV10": [-1.12, -1.22, -1.32], "optB88-vdW": [-0.52, -1.25, -1.35, -1.45], "RPBE": [0.02, -0.71, -0.81, -0.91]}}, "Si2Cl6": {"reaction": "3/2 TiSi2(s) + Si2Cl6(g) → 5 Si(s) + 3/2 TiCl4(g)", "electronic energy, and free energy at 200, 300 and 400 °C with each gas at 1 bar, in eV": {"rev-vdW-DF2": [-0.51, -0.89, -0.96, -1.03], "r²SCAN+rVV10": [-0.49, -0.87, -0.95, -1.02], "optB88-vdW": [-1.12, -1.5, -1.57, -1.64], "RPBE": [-0.65, -1.03, -1.1, -1.17]}, "agreement": "The functionals agree on the sign at 300 °C, where they differ by up to 0.62 eV, or 54% of its mean size."}, "H2": "none"}, "decomposition_in_the_gas": {"method": "Single points in Gaussian bases in our DFT code, on PBE0-D3(BJ) structures, for the single steps that a search with the learned potential OrbMol-v2 found likeliest. Saddles have transition-state theory's rates, and bonds that break without one a ceiling, from rejoining at every collision. The rates are for 10 Pa of the vapour in 100 Pa of N2, and are forward ones alone, so less is lost where the products rejoin. Surfaces, chains and routes of several steps aren't counted, and can be far faster. Against 5 measured rates of silanes' and aluminium alkyls' eliminations at high pressure, the rates were off by a mean factor of 18.1 in ωB97M-V, 19.8 in PBE0-D3(BJ) and 86.0 in r²SCAN-D4. As free-energy barriers, in ωB97M-V, 8 differences between them of over 0.2 eV (0.68 on average) were 29% off, and 100% had the right sign. So ωB97M-V missed our pass mark (tenfold, with differences under 50% off and 85% right in sign). No transition metal's rate was checked, nor the slowing at low pressure. These rates aren't in the simulation.", "Ti(CH3)Cl3": {"fastest_at_400_°C": "Ti(CH3)Cl3 → TiCl3 + CH3", "log10 of a ceiling on the calculated channels' forward rate per second at 200, 300 and 400 °C": {"ωB97M-V": [-5.4, -1.9, 0.3], "PBE0-D3(BJ)": [-5.9, -2.3, 0.0], "r²SCAN-D4": [-7.2, -3.2, -0.7], "ωB97M(2)": [-7.0, -3.1, -0.6], "CCSD(T)": [-7.2, -3.2, -0.7]}}, "Si2Cl6": {"fastest_at_400_°C": "Si2Cl6 → SiCl4 + SiCl2", "log10 of the calculated channels' forward rate per second at 200, 300 and 400 °C": {"ωB97M-V": [-7.2, -3.5, -1.0], "PBE0-D3(BJ)": [-7.7, -3.9, -1.3], "r²SCAN-D4": [-7.7, -4.0, -1.3], "ωB97M(2)": [-8.3, -4.4, -1.7], "CCSD(T)": [-8.8, -4.8, -2.1]}}, "H2": {"fastest_at_400_°C": "H2 → 2 H", "log10 of a ceiling on the calculated channels' forward rate per second at 200, 300 and 400 °C": {"ωB97M-V": [-39.8, -31.6, -25.8], "PBE0-D3(BJ)": [-38.0, -30.1, -24.5], "r²SCAN-D4": [-39.4, -31.3, -25.6], "ωB97M(2)": [-39.8, -31.6, -25.8], "CCSD(T)": [-40.2, -31.9, -26.1]}}}}, "simulated_growth": {"about": "Simulated every 25 °C. Growth is the metal's atoms a nm² in the last cycle, and counts from 0.15. It's unlimited, as in chemical vapour deposition, if it's over 30 or if a dose of the precursor by itself still deposits over a quarter as much after 200 to 1,900 s of it, on the shared steps, which lack any traps or routes that this cycle's add. That deposit may then still be changing, by tenfold or more. What one reactant deposits otherwise is named at about that share, and etching is a net loss of the metal. Such rates assume an endless supply of gas. Self-limited growth needn't be saturated, since the cycle may clear the residues that stop a reactant by itself. A window is where growth is self-limited, the metal's share of the deposit is within 9 at.% of the film's, the precursor doesn't go on depositing with its residues, and no foreign solid is named. One is named only if it's favoured at the end of every dose (in unlimited growth, of the precursor's), among the elements and the incomplete set of compounds, nearly all binary, that were calculated. The face also has to hold over one atom a nm² of each of its foreign elements, even if only in whole ligands, so a solid may be favoured within a window too. Of several, the one that gains most for each of its atoms is named, though another may be more stable. Where the cycles swing, and no solid passes that test in all of them, one that passes it in over half of them is named. Wherever growth passed those tests as self-limited, up to five cycles were also run with the precursor's dose 100 times as long, and likewise with that of any co-reactant with Al or Zn. The precursor's part of a deposit is its metal, and that co-reactant's is all the rest. Unless that part was then under 4.5 atoms a nm², or under 7.5 times the usual growth, whole runs followed with the dose 10 and 100 times as long, and one that swings gives its mean. A rise from one length to the next is steep if each usual dose's length adds over 0.15 atoms a nm², and over a quarter of the usual growth. Growth doesn't count as self-limited where that part passes 45 atoms a nm² (80 for the precursor on a metal, with a co-reactant of Si or B, or with one of Al or Zn where the precursor alone deposits under 0.15) with or after a steep rise, even if it then levels off. Where the hundredfold dose gave under 45, but over 13.5 and over 22.5 times the usual growth, a dose 1,000 times as long was run too, which counts only if its own rise is steep. All those runs start from the clean face, which a longer dose can poison sooner, so a rise can be missed. The amounts are given up to 400 °C, and not for the further runs. All four functionals put every checked deposition from a halide, a carbonyl or RuO4 too far uphill, by about half of its enthalpy's mean size, so a lack of growth, or etching, may be false even where they agree.", "doubt": "Its outcome depends on steps whose tops weren't found. Any metal from the precursor by itself grows at this compound face's rates, though it would soon cover the face, so such growth may be false. The precursor's carbon has no sink in the model's main runs, so any that stays shuts the face, and limits the growth by assumption. A lack of deposition by the precursor alone, or a window's upper end, is therefore no sign that it's stable. In the other limit, if its carbon can also become graphite with no barrier, which may be too easy, the precursor alone first goes on depositing at 275 °C in rev-vdW-DF2. Only bare C atoms and chains become graphite, so any other fragments can jam the face, and delay that by over 100 K. TiCl3 leaves as fast as its vapour pressure in the model allows at 175 to 225 °C in rev-vdW-DF2; 200 to 250 °C in r²SCAN+rVV10; 225 to 275 °C in optB88-vdW. That rate is an upper bound, and the pressure can be several powers of ten off, so any etching, onset or end of growth there is unsure. Growth counts as self-limited at 450 to 525 °C in optB88-vdW, though it's unlimited at a lower temperature. Only thresholds tell the two apart, so it may still rise in step with the dose. Growth counts as self-limited at 375 to 400 °C in optB88-vdW, but may not be saturated, since at up to 100 K less the deposit rises steeply with a longer dose. At 225 to 250 °C in rev-vdW-DF2; 250 °C in r²SCAN+rVV10; 250 °C in optB88-vdW the cycles don't settle, but swing, and their mean is given. Such swings need the model's uniform layer, and may not be real. In rev-vdW-DF2 at 250 and 400 °C a dose converts or removes nearly all of the main solid in the one layer within reach, so with a deeper reach it might go on. Whether rev-vdW-DF2 has a window rests on which adsorbates are assumed to crowd each other.", "rev-vdW-DF2": {"outcomes": {"50 to 100 °C": "no growth of TiSi2, with solid C favoured", "125 °C": "no growth of TiSi2, with solid TiC favoured", "150 to 200 °C": "no growth of TiSi2, with solid SiC favoured", "225 °C": "no growth of TiSi2", "250 °C": "no growth of TiSi2; a dose converts or removes nearly all of the main solid within reach, so the amounts may depend on that assumed depth", "325 to 375 °C": "self-limited growth, off the film's composition", "400 to 450 °C": "self-limited growth, off the film's composition; a dose converts or removes nearly all of the main solid within reach, so the amounts may depend on that assumed depth", "475 °C": "self-limited growth, off the film's composition, with solid TiC favoured; a dose converts or removes nearly all of the main solid within reach, so the amounts may depend on that assumed depth", "500 to 550 °C": "self-limited growth, off the film's composition, with solid TiC favoured", "575 °C": "etching, with solid TiC favoured", "600 to 650 °C": "etching, with solid C favoured; a dose converts or removes nearly all of the main solid within reach, so the amounts may depend on that assumed depth"}, "°C": [100, 150, 200, 250, 300, 350, 400], "Ti in a cycle": [0, 0, 0, 0.083, 0.68, 2.9, 4.7], "Si in a cycle": [-0.006, 0, 0, 0.13, 1.2, 0, 4.7], "Ti from the precursor alone, with no sink for its carbon": [0, 0, 0, 0.0094, 0, 0, 0], "Ti from the precursor alone, if its residues can form solids, and its carbon graphite, with no barrier": [0, 0, 0, 0.14, 0.65, 4.5, 32], "still_changing_in_the_last_cycle": "325 to 350, 400 to 450 and 550 to 575 °C", "where_the_film_loses_almost_only_Si,_which_can't_last": "100 °C", "where_the_layer_swings_from_cycle_to_cycle_so_that_the_last_ones'_mean_is_given": "125 and 225 to 250 °C", "C left in broken ligands by its first dose": [3.0, 3.4, 6.6, 6.9, 7.1, 8.1, 16], "at_250_°C_where_the_cycles_give_no_growth": {"left_on_each_nm2": {"Si*": 3.9, "TiCl2*": 3.0, "TiCl3*": 0.32, "Cl*": 0.055}}}, "r²SCAN+rVV10": {"outcomes": {"50 to 100 °C": "no growth of TiSi2, with solid C favoured", "125 to 225 °C": "no growth of TiSi2, with solid SiC favoured", "250 °C": "no growth of TiSi2", "275 to 350 °C": "self-limited growth, off the film's composition", "375 °C": "self-limited growth, off the film's composition; a dose converts or removes nearly all of the main solid within reach, so the amounts may depend on that assumed depth", "400 to 500 °C": "self-limited growth, off the film's composition", "525 °C": "self-limited growth, off the film's composition; a dose converts or removes nearly all of the main solid within reach, so the amounts may depend on that assumed depth", "550 °C": "self-limited growth, off the film's composition", "575 to 650 °C": "self-limited growth, off the film's composition; a dose converts or removes nearly all of the main solid within reach, so the amounts may depend on that assumed depth"}, "°C": [100, 150, 200, 250, 300, 350, 400], "Ti in a cycle": [0, 0, 0, 0.035, 0.58, 1.3, 3.2], "Si in a cycle": [0, 0, -0.0088, -0.0065, 0.62, 1.4, 0], "Ti from the precursor alone, with no sink for its carbon": [0, 0, 0, 0.023, 0, 0, 0], "Ti from the precursor alone, if its residues can form solids, and its carbon graphite, with no barrier": [0, 0, 0, 0.007, 0.57, 1.9, 11], "still_changing_in_the_last_cycle": "50, 175 and 375 to 425 °C", "where_the_layer_swings_from_cycle_to_cycle_so_that_the_last_ones'_mean_is_given": "200 to 250 °C", "C left in broken ligands by its first dose": [3.0, 3.0, 3.8, 7.5, 9.2, 12, 16], "at_250_°C_where_the_cycles_give_no_growth": {"left_on_each_nm2": {"Si*": 3.4, "TiCl2*": 3.2, "SiCH3*": 3.2, "TiCl3*": 0.11}}}, "optB88-vdW": {"outcomes": {"50 to 75 °C": "no growth of TiSi2, with solid C favoured", "100 to 125 °C": "no growth of TiSi2, with solid SiC favoured", "150 to 200 °C": "no growth of TiSi2, with solid C favoured", "225 °C": "no growth of TiSi2", "250 °C": "no growth of TiSi2, with solid SiC favoured", "275 °C": "self-limited growth, off the film's composition", "300 °C": "self-limited growth, off the film's composition; the precursor by itself deposits more if its residues can form TiC", "325 to 350 °C": "growth, off the film's composition; the deposit rises steeply with a longer dose of Ti(CH3)Cl3, to several layers; the precursor by itself deposits more if its residues can form TiC", "375 to 400 °C": "self-limited growth, off the film's composition; the precursor by itself deposits more if its residues can form TiC", "425 °C": "unlimited growth, off the film's composition, with solid TiC favoured; the precursor by itself deposits more if its residues can form TiC", "450 to 475 °C": "self-limited growth, off the film's composition; the precursor by itself deposits more if its residues can form TiC", "500 to 525 °C": "self-limited growth, off the film's composition, with solid TiC favoured; a dose converts or removes nearly all of the main solid within reach, so the amounts may depend on that assumed depth; the precursor by itself deposits more if its residues can form TiC", "550 °C": "etching, with solid TiC favoured; a dose converts or removes nearly all of the main solid within reach, so the amounts may depend on that assumed depth; the precursor by itself deposits more if its residues can form TiC", "575 to 650 °C": "etching, with solid C favoured; a dose converts or removes nearly all of the main solid within reach, so the amounts may depend on that assumed depth"}, "°C": [100, 150, 200, 250, 300, 350, 400], "Ti in a cycle": [0, 0, 0, 0.068, 0.89, 4.5, 22], "Si in a cycle": [0, 0, -0.01, 0.029, 0.92, 0, 0], "Ti from the precursor alone, with no sink for its carbon": [0, 0, 0, 0.016, 0.027, 0.35, 0], "the same if its residues can form solids": [0, 0, 0, 0.026, 0.53, 4.7, 31], "Ti from the precursor alone, if its residues can form solids, and its carbon graphite, with no barrier": [0, 0, 0, 0.027, 0.92, 5.0, 35], "atoms a nm² in a cycle with longer doses of Ti(CH3)Cl3": {"275 °C, where a longer dose's amounts are still changing": {"times as long": [1, 10, 100], "Ti": [0.37, 1.3, 5.5], "Si": [0.37, 1.3, 5.0]}, "300 °C, where a longer dose's amounts are still changing": {"times as long": [1, 10, 100, 1000], "Ti": [0.89, 2.8, 26, 110], "Si": [0.92, 2.5, 0, 0]}, "325 °C": {"times as long": [1, 10, 100], "Ti": [1.5, 13, 56], "Si": [1.6, 0, 0]}, "350 °C": {"times as long": [1, 10, 100], "Ti": [4.5, 29, 92]}}, "still_changing_in_the_last_cycle": "150 and 550 °C", "where_the_film_loses_almost_only_Si,_which_can't_last": "125 and 200 °C", "where_the_layer_swings_from_cycle_to_cycle_so_that_the_last_ones'_mean_is_given": "225 to 250 °C", "C left in broken ligands by its first dose": [3.0, 3.1, 5.8, 6.5, 6.5, 4.0, 8.1], "at_250_°C_where_the_cycles_give_no_growth": {"left_on_each_nm2": {"Si*": 8.6, "TiCl2*": 3.2, "SiCH3*": 2.2, "TiCl3*": 0.15}}}, "RPBE": {"outcomes": {"50 to 175 °C": "no growth of TiSi2, with solid C favoured", "200 °C": "no growth of TiSi2, with solid TiC favoured", "225 °C": "no growth of TiSi2, with solid C favoured", "250 to 300 °C": "no growth of TiSi2", "325 to 600 °C": "no growth of TiSi2; the precursor by itself deposits more if its residues can form TiC", "625 to 650 °C": "self-limited growth, off the film's composition; the precursor by itself deposits more if its residues can form TiC"}, "°C": [100, 150, 200, 250, 300, 350, 400], "Ti in a cycle": [0, 0, 0, 0.013, 0, 0, 0], "Si in a cycle": [0, 0, 0, 0.01, 0, 0, 0], "Ti from the precursor alone, with no sink for its carbon": [0, 0, 0.0055, 0, 0, 0, 0], "the same if its residues can form solids": [0, 0, 0.0055, 0.029, 0.1, 1.1, 8.7], "Ti from the precursor alone, if its residues can form solids, and its carbon graphite, with no barrier": [0, 0, 0.0051, 0.023, 0.11, 1.1, 7.7], "still_changing_in_the_last_cycle": "250 and 300 °C", "where_the_film_loses_almost_only_Si,_which_can't_last": "50 °C", "earlier_cycles_that_did_grow_where_the_last_doesn't,_if_ten_or_more": {"275 °C": 16, "300 °C": 12, "325 °C": 21}, "C left in broken ligands by its first dose": [3.7, 4.4, 5.8, 5.1, 3.7, 2.2, 5.4], "at_400_°C_where_the_cycles_give_no_growth": {"left_on_each_nm2": {"TiCl2*": 2.8, "Ti*": 0.87}, "most_limiting_step": "Cl* + H* → HCl(g), in the dose and purge of Ti(CH3)Cl3. Its barrier on the bare face is 1.76 eV. Made ten times faster both ways, it raises the growth a few cycles later from 0.0029 to 0.016, the most of 3 tried that pile up no residue. Over the last 20 of 200 more cycles the mean growth is 0.025 with that haste, and 0.0043 without."}}, "rev-vdW-DF2, if every adsorbate crowds every other": {"50 to 75 °C": "no growth of TiSi2, with solid TiC favoured", "100 to 175 °C": "no growth of TiSi2, with solid C favoured", "200 °C": "self-limited growth, off the film's composition, with solid TiC favoured", "225 to 275 °C": "no growth of TiSi2", "300 °C": "no growth of TiSi2; the precursor by itself deposits more if its residues can form TiC", "325 to 650 °C": "unlimited growth, off the film's composition"}, "rev-vdW-DF2, if a metal atom can join or leave the film with one halogen, as at a kink": {"50 to 100 °C": "no growth of TiSi2, with solid C favoured", "125 °C": "no growth of TiSi2, with solid TiC favoured", "150 to 175 °C": "no growth of TiSi2, with solid SiC favoured", "200 °C": "self-limited growth", "225 °C": "self-limited growth, off the film's composition", "250 °C": "self-limited growth; a dose converts or removes nearly all of the main solid within reach, so the amounts may depend on that assumed depth", "300 to 325 °C": "self-limited growth, off the film's composition", "350 °C": "self-limited growth, off the film's composition; a dose converts or removes nearly all of the main solid within reach, so the amounts may depend on that assumed depth", "375 °C": "self-limited growth, off the film's composition", "400 to 450 °C": "self-limited growth, off the film's composition; a dose converts or removes nearly all of the main solid within reach, so the amounts may depend on that assumed depth", "475 to 525 °C": "self-limited growth, off the film's composition, with solid TiC favoured; a dose converts or removes nearly all of the main solid within reach, so the amounts may depend on that assumed depth", "550 °C": "no growth of TiSi2, with solid TiC favoured; a dose converts or removes nearly all of the main solid within reach, so the amounts may depend on that assumed depth", "575 °C": "etching, with solid TiC favoured; a dose converts or removes nearly all of the main solid within reach, so the amounts may depend on that assumed depth", "600 to 650 °C": "etching, with solid C favoured; a dose converts or removes nearly all of the main solid within reach, so the amounts may depend on that assumed depth"}}, "one_simulated_cycle": {"about": "Cycle 100 of rev-vdW-DF2's simulation at 300 °C, on each nm². Only the largest amounts are given.", "doses": [{"dose": "Ti(CH3)Cl3", "gases_given_off_less_taken_up": {"Ti(CH3)Cl3(g)": -10, "H2(g)": 6.6, "TiCl4(g)": 5.1, "TiCl3(g)": 4.4, "C2H2(g)": 1.6, "CH3(g)": 0.31, "CH4(g)": 0.19}, "left_after_its_purge": {"SiCH3*": 4.5, "TiCl2*": 2.5, "Si*": 2.0, "C2*": 1.2, "TiCl3*": 0.31, "SiCl2SiCl3*": 0.29}, "change_in_solids": {"TiSi(s)": 3.7, "TiSi2(s)": -3.0}}, {"dose": "Si2Cl6", "gases_given_off_less_taken_up": {"H2(g)": 0.9, "Si2Cl6(g)": -0.59, "TiCl4(g)": 0.37}, "left_after_its_purge": {"SiCH3*": 3.9, "TiCl3*": 2.5, "Si*": 2.2, "C2*": 1.5, "SiCl2*": 0.34, "SiCl2SiCl3*": 0.3}, "change_in_solids": {"TiSi2(s)": 1.3, "TiSi(s)": -1.3}}, {"dose": "H2", "gases_given_off_less_taken_up": {"H2(g)": -7.1, "CH4(g)": 6.0, "C2H4(g)": 0.45, "HCl(g)": 0.13, "C2H2(g)": 0.0059}, "left_after_its_purge": {"Si*": 4.2, "TiCl3*": 2.3, "Cl*": 0.62, "SiCl2SiCl3*": 0.3, "TiCl2*": 0.2}, "change_in_solids": {"TiSi(s)": -2.2, "TiSi2(s)": 2.2}}], "atoms_still_piling_up_in_each_cycle": {"Cl": 0.015}}, "simulated_window_up_to_400_°C": {"rev-vdW-DF2": "275 to 300 °C", "r²SCAN+rVV10": "none", "optB88-vdW": "none", "RPBE": "none", "agreement": "The functionals disagree on whether there is one.", "rev-vdW-DF2, if every adsorbate crowds every other": "none", "rev-vdW-DF2, if the steps whose tops weren't found have no barrier": "275 to 325 °C", "rev-vdW-DF2, if a metal atom can join or leave the film with one halogen, as at a kink": "200 and 250 to 275 °C", "what the precursor's own deposition leaves of each window if its carbon can also become graphite with no barrier": {"rev-vdW-DF2": "none"}, "caveat": "Within rev-vdW-DF2's window, a long dose of the precursor by itself favours solid C. It might go on decomposing on that solid, which the model can't show, so a real window may end far lower.", "solids_within_a_cycle": "At 300 °C rev-vdW-DF2 favours solid C after Ti(CH3)Cl3, by 1.02 eV an atom; and C after Si2Cl6, by 0.77 eV an atom. The model keeps such atoms on top, for another dose to remove, so a real film may be less pure, or that solid.", "self-limited growth, without the window's other conditions": {"rev-vdW-DF2": "275 to 400 °C", "r²SCAN+rVV10": "275 to 400 °C", "optB88-vdW": "275 to 300 and 375 to 400 °C", "RPBE": "none"}}}